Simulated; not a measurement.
{"title": "BH₃(g) → BH₂* + H*, at two neighbouring top atoms (bare C and bare C) on otherwise H-covered 4H-SiC(000-1)", "sort": "dissociative adsorption", "process": "epitaxy on 4H-SiC from the vapour, or its doping, pretreatment or contamination", "equation": "BH₃(g) → BH₂* + H*", "surface": "H-covered 4H-SiC(000-1): the face that ends in C. Each dangling bond bears H, except at the reacting site. The site is two neighbouring top atoms (C and C), which are bare. What it costs to uncover a site isn't counted. In the equation, * marks a group on the surface.", "molecules": ["borane"], "series": [{"series": "dissociative adsorption, as the reaction changes (crystal: 4H-SiC; face: (000-1); cover of the other sites: H; at two neighbouring top atoms (bare C and bare C))", "what_changes": "the reaction", "here": "BH₃(g) → BH₂* + H*"}, {"series": "dissociative adsorption, as the face changes (reaction: BH₃(g) → BH₂* + H*; crystal: 4H-SiC; cover of the other sites: H)", "what_changes": "the face", "here": "(000-1), at two neighbouring top atoms (bare C and bare C)"}], "method": {"slab": "The slab has 8 atomic layers, and was built at the bulk's r²SCAN+rVV10 lattice constants. Its lowest two layers are held, as is the underside's ending of H. The top's reconstruction and cover were chosen, and weren't tested against others. For this record DFT relaxed all but the 36 held atoms of the slab's 118 (Si₄₈C₄₈H₂₂), in a periodic cell of 10.65 by 10.65 Å at 120° (0.98 nm²) that is 25 Å high.", "dft": "Plane-wave PAW DFT in our DFT code, with a cutoff of 510 eV (around which the plane waves fade out), a 2×2 mesh of k-points shifted from Γ by 0.5 and 0.5 of a step, Gaussian smearing of 0.02 eV and a dipole correction. Each gas is one molecule in a box, at the same cutoff. Structures were converged on r²SCAN+rVV10's own forces, to 0.03 eV/Å unless a doubt says otherwise, by our optimiser, in which a learned potential only chooses the next point. Each energy is then a single point with a search for lower electronic states, magnetic ones included. The values in HSE06-D3(BJ), rev-vdW-DF2 and RPBE are such single points on r²SCAN+rVV10's structures, and not those methods' own minima or saddles. RPBE has no dispersion term, so can put a state that dispersion binds, as it does a large adsorbed molecule, far too high.", "search": "Paths were searched with the potential PET-MAD (PET-MAD-S 1.6, learned from r²SCAN without spin), with D3(BJ) added. From 2 choices of reacting atoms it relaxed 96 poses with the bonds half made, tried to climb from 2 of them to saddles, and drove the bonds from 10 other starts, and found 10 paths, repeats included. One of the lowest paths was then tried in DFT. A lower path, or another reaction altogether, may exist. Any barrier between the gas and the path's start wasn't searched for in DFT.", "zero_point_terms": "They are harmonic, from the vibrations of 11 atoms at and around the reacting bonds, with all the others held. Each is for r²SCAN+rVV10's own states, and needn't suit a method whose value is between others.", "warnings": "The optimiser's points go through the program's interface for dynamics, which can warn of a trajectory's energy whenever the search jumps to an unrelated structure. A real change of electronic state at a given structure shows against its single point, and is then listed as a doubt."}, "known_errors": ["This sort of step missed our check against measurements. Against 3 measured activation energies of hydrides' and HCl's sticking on Si(001) and Ge(001), with zero-point terms added and the lowest of our mechanisms for each, r²SCAN+rVV10 was off by 0.33 eV on average (98% of their mean size), and too low in each. On the same structures the error was 0.26 eV (77%) in HSE06-D3(BJ), 0.21 eV (62%) in rev-vdW-DF2, 0.19 eV (57%) in RPBE. An apparent activation energy of sticking is only a rough measure of the saddle's energy from the gas.", "In 94 random steps of this kind, a second search with two to four times the tries found a path more than 0.1 eV lower, or one with no barrier, in 6, where barriers averaged 1.0 eV. Six slower ones hadn't ended, and neither search can find a mechanism that wasn't among its routes.", "On our structures, mostly of non-metals, VASP's single points repeated 133 of r²SCAN+rVV10's barriers to 0.008 eV on average (1% of their mean size), and 159 reaction energies to 0.012 eV (1%). A finer k-mesh moved such values by under 0.01 eV on average (under 1%), and by 0.17 eV at most.", "Energies are electronic ones, extrapolated to no smearing, with no zero-point, thermal or entropy terms and no spin–orbit coupling. They hold for this slab and coverage, and the slab's size wasn't varied for this case."], "doubts": ["Some of these results are doubtful; see the notes after them."], "reacting_bonds": {"site_and_mechanism": "BH₂ goes to a surface C atom and H to the other", "bonds_to_form": ["B119–C1", "H120–C6"], "bonds_to_break": ["B119–H120"]}, "outcome": "No barrier was found along this path. DFT followed it downhill to the reacted state. It starts 0.29 eV below the reactants apart, with the gas's nearest atom 2.6 Å from one of the surface's. That took a rough scan of the bonds' lengths out of a shallow minimum, which rose by no more than 0.01 eV. The gas can also stay whole, as the adsorbed complex, and the barrier from that is unknown.", "values": [{"quantity": "barrier from the path's start to its end", "definition": "No saddle was found, in r²SCAN+rVV10. The other methods didn't test that.", "eV": {"r²SCAN+rVV10": 0.0}}, {"quantity": "adsorption energy", "definition": "The energy of the adsorbed complex less that of the reactants apart. It's negative where the gas binds. In that state C1–B119 formed already, though none of the step's bonds has parted. Only places near the reacting sites were searched.", "eV": {"r²SCAN+rVV10": -1.38, "HSE06-D3(BJ)": -1.09, "rev-vdW-DF2": -1.61, "RPBE": -1.09}, "agreement": "The slab's 3 methods with dispersion agree on the sign, and span 0.52 eV, or 38% of r²SCAN+rVV10's value. RPBE, without dispersion, has the same sign as r²SCAN+rVV10.", "zero_point_term_to_add_eV": {"r²SCAN+rVV10": 0.07}}, {"quantity": "reaction energy", "definition": "The energy of the path's end less that of the reactants apart. It's negative where the step releases energy. The product is the minimum in which this path ends, and may not be the lowest.", "eV": {"r²SCAN+rVV10": -4.57, "HSE06-D3(BJ)": -4.83, "rev-vdW-DF2": -4.66, "RPBE": -4.09}, "agreement": "The slab's 3 methods with dispersion agree on the sign, and span 0.26 eV, or 6% of r²SCAN+rVV10's value. RPBE, without dispersion, has the same sign as r²SCAN+rVV10.", "zero_point_term_to_add_eV": {"r²SCAN+rVV10": 0.18}}], "notes": ["In HSE06-D3(BJ) the total moment of the adsorbed complex doesn't fit the number of electrons, since levels are partly filled over the k-points. A state with a gap may lie lower in that method."], "states": {"about": "All of these are r²SCAN+rVV10's, unless a key names another method. An atom's number is its place in the cell, and a bonded neighbour is any atom within about 1.3 times the sum of the covalent radii, which at a saddle can be a mere contact. Energies count from the surface before the step, with any arriving gas far away. Stiff vibrations are the harmonic ones above 1300 cm⁻¹, of the atoms around the reacting bonds alone. Atoms' moments are Hirshfeld's. A slab's gap and edges are those of the whole thin slab at its k-points, surface states and underside included, so they aren't the material's own. Those points omit Γ, so they can overstate even the slab's gap, and serve only to compare states. Where a molecule has no bound empty level, its LUMO is a state of its box. The dipole is the whole cell's, and is positive where its positive end is on top.", "in_order": [{"state": "the surface before the step", "is": "a minimum", "bonded_neighbours_Å": {"C1": "Si16 1.84, Si23 1.84, Si13 1.84", "C6": "Si16 1.84, Si20 1.84, Si17 1.84"}, "bader_charges_e": {"C1": -2.32, "C6": -2.32}, "moments_muB": {"cell": 2.0, "C1": 0.59, "C6": 0.59, "Si16": 0.11}, "gap_eV": {"r²SCAN+rVV10": 1.25, "HSE06-D3(BJ)": 1.89}, "band_edges_from_the_vacuum_eV": {"r²SCAN+rVV10": {"highest_filled": -4.38, "lowest_empty": -3.13}, "HSE06-D3(BJ)": {"highest_filled": -4.74, "lowest_empty": -2.85}}, "dipole_e_Å": 1.0}, {"state": "the arriving gas", "is": "a molecule of BH₃", "lengths_Å": {"B119–H120": 1.19}, "stiff_vibrations_per_cm": [2560, 2691, 2692], "bonded_neighbours_Å": {"B119": "H121 1.19, H122 1.19, H120 1.19", "H120": "B119 1.19"}, "bader_charges_e": {"B119": 1.93, "H120": -0.64}, "homo_lumo_gap_eV": {"r²SCAN+rVV10": 6.27, "HSE06-D3(BJ)": 7.17}}, {"state": "the adsorbed complex", "is": "a minimum off the path, the lowest that was found with the gas whole, which may lie at another site", "energy_eV": -1.38, "lengths_Å": {"B119–H120": 1.24, "B119–C1": 1.67, "B119–Si16": 2.79}, "stiff_vibrations_per_cm": [2183, 2330, 2367], "bonded_neighbours_Å": {"C1": "B119 1.67, Si13 1.84, Si23 1.85, Si16 1.85", "Si16": "C6 1.84, C1 1.85, C4 1.87, C28 1.92", "B119": "H122 1.22, H121 1.23, H120 1.24, C1 1.67", "H120": "B119 1.24"}, "bader_charges_e": {"C1": -2.75, "Si16": 2.91, "B119": 1.82, "H120": -0.59, "sum over the atoms from the gas": -0.05}, "moments_muB": {"cell": 1.0, "C6": 0.58}, "gap_eV": {"r²SCAN+rVV10": 0.0, "HSE06-D3(BJ)": 0.0}, "dipole_e_Å": 0.24}, {"state": "the path's start", "is": "no minimum, but the point from which DFT's free relaxation began, as the potential's search placed it", "energy_eV": -0.29, "lengths_Å": {"B119–C1": 3.25, "H120–C6": 3.07, "B119–H120": 1.19}}, {"state": "the path's end", "is": "a minimum", "energy_eV": -4.57, "lengths_Å": {"B119–C1": 1.53, "H120–C6": 1.1, "B119–H120": 3.06}, "stiff_vibrations_per_cm": [2505, 2551, 2986], "bonded_neighbours_Å": {"C1": "B119 1.53, Si13 1.88, Si23 1.89, Si16 1.90", "C6": "H120 1.10, Si16 1.87, Si17 1.88, Si20 1.88", "B119": "H122 1.20, H121 1.20, C1 1.53", "H120": "C6 1.10"}, "bader_charges_e": {"C1": -2.85, "C6": -2.19, "B119": 1.96, "H120": 0.0, "sum over the atoms from the gas": 0.64}, "gap_eV": {"r²SCAN+rVV10": 2.66, "HSE06-D3(BJ)": 3.33}, "dipole_e_Å": 0.92}]}, "structures": {"about": "Positions in Å of the reacting groups and the atoms that hold them, with the vacuum along +z. The slab is periodic in its plane, so two bonded atoms may be printed a cell apart. The minima and saddles are r²SCAN+rVV10's.", "the path's start": "C1 3.54 0.01 15.52; C6 3.54 3.09 15.49; Si13 1.75 0.01 15.06; Si16 4.45 1.55 15.07; Si17 1.76 3.08 15.05; Si20 4.44 4.63 15.05; Si23 4.44 -1.54 15.06; B119 3.04 1.14 18.52; H120 2.76 2.29 18.35; H121 2.18 0.33 18.63; H122 4.18 0.83 18.67", "the path's end": "C1 3.53 -0.01 15.70; C6 3.55 3.07 15.64; Si13 1.77 0.01 15.04; Si16 4.45 1.53 15.05; Si17 1.77 3.08 15.04; Si20 4.44 4.61 15.05; Si23 4.45 -1.53 15.05; B119 3.58 0.05 17.22; H120 3.55 3.08 16.74; H121 2.62 0.35 17.88; H122 4.59 -0.17 17.84"}, "notes_on_the_results": {"doubts": ["In the adsorbed complex the total moment doesn't fit the number of electrons, since levels are partly filled. That is no true spin state of one reacting site.", "The total spin changes between the path's start and the path's end. The crossing between the spin states wasn't calculated, and may lie higher or slow the step."]}, "run_times": ["relaxations with the learned potential PET-MAD and D3(BJ) (118 atoms): 44 s on 8 vCPUs (AMD EPYC).", "r²SCAN+rVV10 relaxation in our DFT code, with the learned potential PET-MAD choosing the steps, 6 runs (118 to 122 atoms): 58 to 365 s each on 16 vCPUs (AMD EPYC, Intel Xeon).", "r²SCAN+rVV10 single point in our DFT code, with a search for lower electronic states, 8 runs (118 to 122 atoms): 113 to 172 s each on 16 vCPUs (AMD EPYC, Intel Xeon).", "search for the step's paths with the learned potential PET-MAD and D3(BJ) (122 atoms): 552 s on 16 vCPUs (AMD EPYC).", "r²SCAN+rVV10 relaxation of a molecule in our DFT code, with the learned potential PET-MAD choosing the steps (4 atoms): 18 s on 8 vCPUs (AMD EPYC).", "r²SCAN+rVV10 single point of a molecule in our DFT code, with a search for lower electronic states (4 atoms): 20 s on 8 vCPUs (AMD EPYC).", "r²SCAN+rVV10 search for saddles and their ends in our DFT code, with the learned potential PET-MAD choosing the steps (122 atoms): 860 s on 16 vCPUs (AMD EPYC).", "rev-vdW-DF2 single point of a molecule in our DFT code, with a search for lower electronic states (4 atoms): 9 s on 8 vCPUs (AMD EPYC).", "RPBE single point of a molecule in our DFT code, with a search for lower electronic states (4 atoms): 6 s on 8 vCPUs (AMD EPYC).", "HSE06-D3(BJ) single point of a molecule in our DFT code, with a search for lower electronic states (4 atoms): 12 s on 8 vCPUs (AMD EPYC).", "rev-vdW-DF2 single point in our DFT code, with a search for lower electronic states (118 atoms): 137 s on 16 vCPUs (AMD EPYC).", "RPBE single point in our DFT code, with a search for lower electronic states (118 atoms): 194 s on 16 vCPUs (Intel Xeon).", "HSE06-D3(BJ) single point in our DFT code, with a search for lower electronic states (118 atoms): 16 s on one H200.", "rev-vdW-DF2 single points on 2 structures in our DFT code, with a search for lower electronic states (122 atoms): 498 s on 16 vCPUs (Intel Xeon).", "RPBE single points on 2 structures in our DFT code, with a search for lower electronic states (122 atoms): 155 s on 16 vCPUs (Intel Xeon).", "HSE06-D3(BJ) single points on 2 structures in our DFT code, with a search for lower electronic states (122 atoms): 810 s on 16 vCPUs (AMD EPYC).", "r²SCAN+rVV10 force constants by finite differences in our DFT code, 3 runs (118 to 122 atoms): 549 to 1,179 s each on 16 vCPUs (AMD EPYC, Intel Xeon).", "r²SCAN+rVV10 force constants by finite differences in our DFT code (4 atoms): 39 s on 8 vCPUs (AMD EPYC)."]}